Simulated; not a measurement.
{"formula": "MgAl2C2", "space_group": "P-3m1", "property": "band gap", "method": {"name": "HSE06, without phonons or spin–orbit coupling, but for the values that name the coupling", "program": "dft", "known_error": "In our tests on 150 semiconductors to which it gave 1 to 4 eV, HSE06 missed the measured gap by 0.3 eV on average, and was up to about 1 eV too narrow in ionic ones."}, "notes": ["HSE06's band edges were sought on its k-mesh, at points where the ground state's bands lie at or near their edges, and where its own levels pointed to a narrower gap. So a place that symmetry doesn't fix is usually taken from those bands, and is only rough.", "Coordinates of k are in the reciprocal axes of the conventional cell."], "structure": {"cell": {"a": 3.373, "c": 5.784}, "sites": [["Mg", "1a", 0, 0, 0], ["Al", "2d", "1/3", "2/3", 0.3505], ["C", "2d", "1/3", "2/3", 0.7296]], "relaxed_in": "r²SCAN", "starting_structure": "a measured one from the Crystallography Open Database"}, "values": {"band_gap_eV": 2.49, "gap_type": "indirect", "valence_top_at": "near k = (0.09, 0.08, 0)", "conduction_bottom_at": "near k = (0, 0.48, 0.33)", "least_direct_gap_eV": 3.84, "least_direct_gap_at": "near k = (0.02, 0.4, 0.31)", "band_gap_with_spin_orbit_eV": 2.49}, "ground_state": {"method": "r²SCAN", "program": "dft", "energy_above_hull_meV_per_atom": 0, "band_gap_eV": 2.12, "magnetic_order": "none"}, "notes_on_the_results": {"notes": ["Spin–orbit coupling doesn't change the gap in r²SCAN on this structure, and so is taken not to change HSE06's."]}, "run_times": {"this_property": ["HSE06 single point with band energies (5 atoms, 196 k-points, bands at 3 k-points): 10 s on 16 vCPUs (AMD EPYC).", "r²SCAN+SOC single point with band energies (5 atoms, 196 k-points, with a search for the band edges): 28 s on 4 vCPUs (Intel Xeon).", "Together these used 4.5 vCPU-minutes.", "Of these, the runs added for a study of the band edges with spin–orbit coupling used 1.9 vCPU-minutes."]}}